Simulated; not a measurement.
{"subject": "Segregation of Ru in place of Al to the coincidence interface of NiAl(110) with Ta-terminated WC-type TaN(0001)", "series": ["Guests in place of Al at the coincidence interface of NiAl(110) with Ta-terminated WC-type TaN(0001), in which the guest changes", "Ru in place of Al at the interfaces of NiAl (CsCl type), in which the other material or the faces that meet changes"], "method": "Plane-wave PAW r²SCAN, at a cutoff of 510 eV, with no spin–orbit coupling, zero-point energy or entropy. The periodic cell has 296 sites and one guest for every 1.51 nm² of the interface, 11.8 Å from its images. Its size is fixed, and its second interface, whose atoms are held, is 12.5 Å away across the NiAl. The learned potential PET-MAD proposed forms at the interface from 102 starts. r²SCAN relaxed 7 of those forms, mostly the likeliest to be lowest. The perfect crystal, in a cell of 128 sites, was searched likewise. Throughout, the perfect crystal included, the guest replaces one Al atom. It may prefer another sort of site, which isn't compared here. A guest beside a vacancy wasn't tried, and a large one may lie lower there. Nor was it tried on the sites of the TaN or inside that, where it may lie lower. Relaxations ran to 0.015 eV/Å, looser than the program's default, on 3 k-points with a Gaussian smearing of 0.25 eV. Each energy is a single point on 17 k-points, at a smearing of 0.15 eV, with a search for lower electronic states, extrapolated to no smearing. In those the program solves a few k-points and interpolates to the rest, which isn't its default, and the search's trials take a coarser mesh. The other cells' meshes are about as dense. The other methods are such single points on r²SCAN's lowest structures, scaled to their own volume of NiAl: PBEsol (480 eV, lengths × 0.9993) and RPBE (480 eV, lengths × 1.0186). Neighbours are an element's atoms up to 1.25 times as far as its nearest. A Bader charge is left out where the program warned that the basins are ill-defined. A segregation energy is a form's energy less that of the guest's lowest form in the perfect crystal, so a negative one means that the interface binds it. Whether the guest would dissolve or precipitate isn't tested.", "known_errors": "In our tests on 6 cases at interfaces, twice the area moved the lowest segregation energy by 0.04 eV on average (8% of the mean size, and at most 0.11 eV), and the change in the work of separation by 0.07 eV on average (8% of the mean size, and at most 0.18 eV). Harder searches on other potentials found a form over 0.05 eV lower, in the bulk or at the interface, in none of 20 random cases, and on the faces in 4 of 20. None of those tests had a compound wire or SiO2. ", "lab_check": "Too few measurements could be compared to pass or fail our segregation energies at interfaces. Against the only one, a loosely measured enthalpy at Al's interface with Al₂O₃, r²SCAN bound the guest too weakly, by 57% of the measured size.", "clean_interface": {"method": "r²SCAN", "surface_cells_of_wire_and_partner": [13, 20], "angle_between_their_shortest_lattice_vectors_deg": 16.1, "wire_strain_percent": 0, "partner_principal_strains_percent": [1.5, -0.6], "wire_thickness_A": 12.5, "partner_thickness_A": 11.0, "wire_atoms_in_a_full_layer": 26, "wire_atoms_added_at_the_interface": 0, "wires_outer_layers": [{"atoms": 26, "spacing_from_the_partners_first_layer_A": 2.31}], "pairs_across_the_interface": {"Al-N": {"shortest_A": 3.79}, "Al-Ta": {"shortest_A": 2.63, "within_3.49_A": {"pairs_per_nm2": 24.5, "mean_A": 2.92}}, "Ni-N": {"shortest_A": 3.62}, "Ni-Ta": {"shortest_A": 2.47, "within_3.53_A": {"pairs_per_nm2": 26.5, "mean_A": 2.9}}}, "work_of_separation_J_m2": 4.13, "work_of_parting_one_layer_within_the_wire_J_m2": 3.11, "found_by": "learned potentials' searches over translations and the number of the wire's formula units, with the lowest forms relaxed in r²SCAN. The orientation and termination were chosen, and the interface was kept sharp."}, "in_the_perfect_crystal": [{"form": "in place of Al", "r²SCAN": {"site_without_the_guest": {"neighbours": "8 Ni at a mean 2.48 Å and 6 Al at a mean 2.86 Å", "Voronoi_volume_A3": 11.7}, "guest_to_neighbours_A": {"Ni": [2.56, 2.56, 2.56, 2.56, 2.56, 2.56, 2.56, 2.56], "Al": [2.78, 2.78, 2.78, 2.79, 2.79, 2.79]}, "guest_Voronoi_volume_A3": 12.3, "largest_move_of_the_host_A": 0.08, "guest_Bader_charge_e": -0.86}}], "at_the_interface": [{"form": "in place of Al, 1.3 Å from the plane", "such_places_per_nm2": 0.66, "r²SCAN": {"site_without_the_guest": {"neighbours": "6 Ni at a mean 2.51 Å, 4 Al at a mean 2.77 Å and 2 Ta at a mean 2.90 Å", "Voronoi_volume_A3": 13.1}, "guest_to_neighbours_A": {"Al": [2.45, 2.67, 2.89, 2.99], "Ta": [2.47, 2.89], "Ni": [2.54, 2.63, 2.65, 2.68, 2.78, 2.79]}, "guest_Voronoi_volume_A3": 13.8, "largest_move_of_the_host_A": 0.38, "guest_Bader_charge_e": -1.25, "segregation_energy_eV": -1.6}}, {"form": "in place of Al, 1.2 Å from the plane", "such_places_per_nm2": 0.66, "r²SCAN": {"site_without_the_guest": {"neighbours": "6 Ni at a mean 2.53 Å, 4 Al at a mean 2.80 Å and 3 Ta at a mean 2.88 Å", "Voronoi_volume_A3": 13.0}, "guest_to_neighbours_A": {"Al": [2.49, 2.62, 2.85, 3.03], "Ni": [2.5, 2.58, 2.69, 2.71, 2.74, 2.92], "Ta": [2.61, 2.66, 2.97]}, "guest_Voronoi_volume_A3": 13.5, "largest_move_of_the_host_A": 0.25, "segregation_energy_eV": -1.4}}, {"form": "in place of Al, 1.3 Å from the plane", "such_places_per_nm2": 0.66, "r²SCAN": {"site_without_the_guest": {"neighbours": "6 Ni at a mean 2.49 Å, 4 Al at a mean 2.79 Å and 3 Ta at a mean 3.02 Å", "Voronoi_volume_A3": 12.9}, "guest_off_that_site_A": 0.45, "guest_to_neighbours_A": {"Ni": [2.47, 2.7, 2.7, 2.71, 2.74, 2.86], "Ta": [2.48, 2.79], "Al": [2.49, 2.63, 2.88, 3.03]}, "guest_Voronoi_volume_A3": 13.8, "largest_move_of_the_host_A": 0.52, "segregation_energy_eV": -1.38}}, {"form": "in place of Al, 1.2 Å from the plane", "such_places_per_nm2": 0.66, "r²SCAN": {"site_without_the_guest": {"neighbours": "6 Ni at a mean 2.52 Å, 4 Al at a mean 2.90 Å and 2 Ta at a mean 2.76 Å", "Voronoi_volume_A3": 13.5}, "guest_to_neighbours_A": {"Ta": [2.49, 2.69], "Ni": [2.58, 2.59, 2.6, 2.67, 2.68, 2.75], "Al": [2.61, 2.62, 2.95]}, "guest_Voronoi_volume_A3": 13.7, "largest_move_of_the_host_A": 0.18, "guest_Bader_charge_e": -0.99, "segregation_energy_eV": -1.3}}, {"form": "in place of Al, 1.1 Å from the plane (the roomiest site)", "such_places_per_nm2": 0.66, "r²SCAN": {"site_without_the_guest": {"neighbours": "6 Ni at a mean 2.53 Å, 4 Al at a mean 2.92 Å and 3 Ta at a mean 2.93 Å", "Voronoi_volume_A3": 13.6}, "guest_to_neighbours_A": {"Ta": [2.49, 2.7, 3.09], "Ni": [2.57, 2.58, 2.67, 2.69, 2.69, 2.82], "Al": [2.63, 2.76, 2.89]}, "guest_Voronoi_volume_A3": 14.0, "largest_move_of_the_host_A": 0.2, "segregation_energy_eV": -1.27}}, {"form": "in place of Al, 1.1 Å from the plane", "such_places_per_nm2": 0.66, "r²SCAN": {"site_without_the_guest": {"neighbours": "6 Ni at a mean 2.52 Å, 4 Al at a mean 2.92 Å and 3 Ta at a mean 2.87 Å", "Voronoi_volume_A3": 13.3}, "guest_to_neighbours_A": {"Ni": [2.57, 2.58, 2.63, 2.72, 2.72, 2.81], "Ta": [2.62, 2.64, 2.84], "Al": [2.63, 2.7, 3.03, 3.27]}, "guest_Voronoi_volume_A3": 13.8, "largest_move_of_the_host_A": 0.17, "segregation_energy_eV": -1.09}}, {"form": "in place of Al, 1.1 Å from the plane (the tightest site)", "such_places_per_nm2": 0.66, "r²SCAN": {"site_without_the_guest": {"neighbours": "6 Ni at a mean 2.37 Å, 1 Ta at a mean 2.63 Å and 4 Al at a mean 2.77 Å", "Voronoi_volume_A3": 11.6}, "guest_off_that_site_A": 0.71, "guest_to_neighbours_A": {"Ta": [2.38], "Ni": [2.48, 2.49, 2.57, 2.59, 2.62, 2.78], "Al": [2.51, 2.74, 2.94, 3.13]}, "guest_Voronoi_volume_A3": 13.3, "largest_move_of_the_host_A": 0.62, "guest_Bader_charge_e": -0.99, "segregation_energy_eV": -0.49}}], "lowest_form": {"segregation_energy_eV": {"r²SCAN": -1.6, "PBEsol": -1.55, "RPBE": -1.47}, "agreement": "The methods agree on the sign. In r²SCAN, PBEsol and RPBE the interface binds the guest. They span 0.13 eV, or 8% of the largest."}, "cohesion": {"method": "The cell is parted between its two materials by 13 Å of vacuum, with a dipole correction, and relaxed. The change in the work of separation is the guest's energy on the faces less that in its lowest form at the interface (Rice and Wang's measure), so a positive one strengthens it and a negative one embrittles it. This is ideal brittle parting, with no plasticity, and it matters only as far as the guest gathers there. r²SCAN relaxed 6 of the potential's forms on the faces. The two materials stay joined at the cell's second interface.", "lab_check": "This sort missed its lab check, of the sign of a guest's effect on adhesion. With the guest in the lowest form that counted on either face, r²SCAN (in some cases r²SCAN+rVV10) had the right sign in 12 of 13 cases where it lowers a measured adhesion, and in 6 of 11 where it raises one (3 of 11 before we found values on oxides' faces unsound, and stopped counting them). With the guest kept on the wire's face those were 9 of 13 and 9 of 11. Most of the measurements are loose, and a bare face can be far more reactive than a real one.", "doubts": ["Some of these results are doubtful; see the notes after them."], "with_the_guest_on_the_face_of_the_wire": {"form": "in place of Al, 2.0 Å beneath the outermost plane of the face of NiAl", "r²SCAN": {"site_without_the_guest": {"neighbours": "8 Ni at a mean 2.46 Å and 6 Al at a mean 2.88 Å", "Voronoi_volume_A3": 11.6}, "guest_to_neighbours_A": {"Ni": [2.46, 2.46, 2.55, 2.55, 2.56, 2.57, 2.57, 2.58], "Al": [2.72, 2.73, 2.77, 2.8, 2.9, 2.92]}, "guest_Voronoi_volume_A3": 12.1, "largest_move_of_the_host_A": 0.17, "guest_Bader_charge_e": -0.81, "change_in_work_function_eV": 0.0, "segregation_energy_eV": -0.13}, "change_in_work_of_separation_eV_per_guest": {"r²SCAN": 1.46, "PBEsol": 1.43, "RPBE": 1.35}, "at_this_coverage": {"r²SCAN": {"J_m2": 0.16, "percent_of_the_clean_work": 3.8}}, "agreement": "The methods agree on the sign. In r²SCAN, PBEsol and RPBE it raises the work of separation of the interface. They span 0.11 eV, or 8% of the largest."}, "with_the_guest_on_the_face_of_the_other_material": {"form": "1.8 Å beyond the outermost plane of the face of TaN, with one Al site left empty on the other face", "r²SCAN": {"site_without_the_guest": {"neighbours": "6 Ni at a mean 2.51 Å and 4 Al at a mean 2.89 Å"}, "guest_to_neighbours_A": {"Ta": [2.47, 2.48, 2.5], "N": [3.29]}, "largest_move_of_the_host_A": 0.11, "guest_Bader_charge_e": -0.88, "change_in_work_function_eV": -0.31, "segregation_energy_eV": 0.08}, "change_in_work_of_separation_eV_per_guest": {"r²SCAN": 1.68, "PBEsol": 2.08, "RPBE": 1.28}, "at_this_coverage": {"r²SCAN": {"J_m2": 0.18, "percent_of_the_clean_work": 4.3}}, "agreement": "The methods agree on the sign. In r²SCAN, PBEsol and RPBE it raises the work of this parting, which isn't the easiest. They span 0.80 eV, or 38% of the largest."}, "notes_on_the_results": {"doubts": ["In r²SCAN, on the faces, the cell without the guest is magnetic, which may be an artefact.", "The clean NiAl parts more easily within itself, so this isn't where the joint would break, and its own atoms may also gain by staying on the other face."]}}, "structure": {"about": "The lowest form at the interface, relaxed in r²SCAN, in Å, from the guest outwards. The interface is normal to z.", "cell": [[-8.591, 8.099, 0.0], [-5.727, -12.149, 0.0], [-0.058, 0.435, 23.472]], "atoms": "Ru 0.00 0.00 0.00; Al -2.44 0.14 -0.15; Ta 0.98 -0.57 2.19; Ni 1.57 1.95 -0.46; Ni -1.07 2.40 -0.08; Ni -1.20 -0.06 -2.36; Al 2.66 -0.16 -0.18; Ni -1.07 -2.46 0.05; Ni 1.56 -0.02 -2.30; Ni 1.49 -2.36 0.10; Al 0.23 -2.05 -2.03; Ta -1.26 1.44 2.17; Al 0.14 1.97 -2.25; Ta -1.93 -1.38 2.18; Ta 1.64 2.29 2.05; N -0.74 -0.15 3.64; Al -2.56 2.04 -2.13; Al -2.54 -2.06 -2.20; Ta 0.22 -3.33 2.27; Ni -3.58 -1.94 0.03; Al 0.46 4.16 -0.23; Al 3.01 -2.12 -2.10; N 2.14 0.68 3.63; Al 3.09 1.92 -2.24; Al 0.23 -0.07 -4.31; Ni -3.90 2.08 -0.03; Ta 3.86 0.25 2.20; Ni -3.92 -0.03 -2.13; N -0.05 2.67 3.61; N 1.42 -2.17 3.70; Al 0.21 -4.56 -0.09; Ta 3.08 -2.56 2.23; Ni 4.28 -1.95 0.02; Ta -4.12 0.65 2.20; Ni 4.42 1.79 -0.04; Ni -1.15 4.09 -2.20; Ni -1.10 -4.14 -2.29; Ni -1.20 1.98 -4.27; Ni -1.14 -2.12 -4.23; Ta -0.62 4.30 2.19; Ni 1.68 3.95 -2.29; Al 3.05 3.80 -0.17; Al -2.63 -4.09 -0.51; Ni 4.43 -0.09 -2.12; N -1.46 -2.96 3.65; Ni 1.63 -2.09 -4.16; Ni 1.63 -4.20 -2.11; Ni 1.65 1.95 -4.28; Al -2.62 -0.08 -4.24; Al -2.49 4.34 -0.13; N -2.92 1.87 3.65; Ta 0.92 -0.54 5.08; Al 3.16 -4.14 -0.11; Al 3.08 -0.08 -4.22; N -3.63 -0.96 3.64; Al -5.34 -0.25 -0.11; Ta -2.65 -4.18 2.13; Ta -3.46 3.49 2.22; Ta -1.23 1.47 5.06; Ta -1.95 -1.35 5.07; Ta 1.64 2.29 5.03; Ta -4.88 -2.18 2.18; N 2.83 3.50 3.62; N 4.28 -1.36 3.67; Al 0.24 3.98 -4.26; Al 5.90 -0.13 -0.12; Ta 4.50 3.13 2.20; Al 0.28 -4.14 -4.24; Ta 2.37 5.14 2.17; Ni -4.02 4.03 -2.12; Ni -4.04 1.96 -4.16; Ta 0.20 -3.38 5.10; Al -5.43 -2.03 -2.14; Ni -4.03 -2.11 -4.19; Ni -4.09 -4.08 -2.31; N 0.69 -4.99 3.69; Ta 2.33 -5.38 2.21; Ni -0.94 6.23 -0.08; Ta 3.79 0.27 5.08; Al -2.63 4.00 -4.17; Ni 4.47 3.96 -2.18; N 4.98 1.49 3.66; N -2.21 4.70 3.67; Ni -1.20 -0.12 -6.29; Ni -1.70 -6.20 0.05; Ni 4.51 -2.09 -4.11; Al 0.27 6.07 -2.19; Al -2.60 -4.13 -4.26; Ni 4.53 1.93 -4.21; Ni 1.59 6.28 -0.08; Ta 3.07 -2.57 5.10; Ni 1.67 -0.07 -6.33; N -0.75 -0.14 6.51; Ta -4.10 0.66 5.08; Al 5.91 1.95 -2.10; Al 0.21 -6.22 -2.14; Ta -0.43 -6.21 2.19; Al 0.23 1.93 -6.31; Al 3.11 3.97 -4.26; N 3.54 -4.18 3.70; Al 3.09 -4.13 -4.14; Al 0.25 -2.12 -6.29; N 0.67 5.51 3.65; Ni 1.88 -6.38 -0.07; Ta -0.52 4.30 5.06; N -4.34 -3.79 3.62; Al -5.47 -0.08 -4.13; N 2.11 0.68 6.51; Al -2.62 6.09 -2.11; Al -2.64 1.92 -6.21; N 1.40 -2.16 6.53; N -0.03 2.69 6.50; Ta -3.38 3.50 5.09; Al -2.66 -6.16 -2.22; Ta -2.66 -4.19 5.05; Ta 6.65 1.08 2.21; Al -2.62 -2.14 -6.24; Ta -2.65 6.29 2.19; N -2.16 -5.81 3.62; Al 3.07 -2.10 -6.16; Al 3.17 -6.16 -2.10; Al 5.95 -0.07 -4.14; Al 3.12 1.93 -6.28; N -1.47 -2.97 6.51; Ta -4.81 -2.17 5.07; Ni -7.09 -1.94 -0.05; N -2.90 1.88 6.52; Ni -4.07 -0.12 -6.18; Ni -1.19 6.00 -4.17; Ta 0.19 7.08 2.21; Ta 4.50 3.10 5.08; Ni -1.21 3.95 -6.24; N -3.62 -0.95 6.52; Ni 1.68 6.01 -4.24; Ni -1.19 -6.14 -4.21; Ta 2.35 5.12 5.05; Ni 1.69 3.93 -6.29; Ni 1.69 -6.18 -4.14; Ni -1.18 -4.13 -6.30; N -6.49 -1.76 3.66; Ni 1.69 -4.15 -6.24; Ni 4.54 -0.10 -6.21; Ta 2.35 -5.41 5.10; N 2.82 3.50 6.50; N 4.26 -1.35 6.53; Ta 0.92 -0.54 7.96; Ta -0.52 -6.21 5.08; Al 0.07 -8.04 -0.11; Ta -1.23 1.49 7.95; N 0.68 -5.00 6.53; Ta -1.95 -1.34 7.96; Ni -6.94 -2.09 -4.11; N 4.97 1.48 6.53; Al 0.20 -0.12 -8.34; N -2.19 4.72 6.53; Ni -4.08 3.97 -6.17; Al 0.31 8.40 -0.12; N 2.82 -7.02 3.66; Ta 1.63 2.30 7.94; Ta 6.64 1.07 5.08; Ni -1.16 8.11 -2.10; N -1.47 7.54 3.65; Al -5.52 -2.13 -6.15; Ni -4.07 -4.13 -6.27; N 3.54 -4.20 6.54; Ta -2.66 6.34 5.09; N 0.68 5.53 6.50; Ni -1.28 1.86 -8.29; Ni 1.66 -8.19 -2.08; Al 0.27 5.96 -6.22; N -0.02 -7.83 3.67; Ta 0.20 -3.38 7.97; Ta 1.61 -8.23 2.21; Ni -1.23 -2.17 -8.31; N -4.33 -3.78 6.50; Ni 4.57 3.96 -6.24; Al -2.66 -0.19 -8.27; Ni 1.69 1.90 -8.36; Ni 1.73 -2.07 -8.32; Al 0.25 -6.15 -6.22; Ta 0.20 7.14 5.07; N -5.76 1.07 6.54; Al 5.98 1.93 -6.18; Ta 3.78 0.27 7.97; Al 3.17 -0.05 -8.29; Ta 3.06 -2.57 7.97; Al -2.63 5.98 -6.16; N -2.19 -5.81 6.50; Ta -4.10 0.67 7.98; Ta -0.51 4.32 7.95; Al 0.21 8.03 -4.22; Al 0.21 3.86 -8.30; Al 0.23 -8.18 -4.16; Al -2.61 -6.17 -6.29; Al 3.11 -6.17 -6.16; Al 0.28 -4.10 -8.31; Ni -4.04 1.88 -8.17; Ta -3.38 3.51 7.97; Ta -2.66 -4.18 7.94; N -6.48 -1.76 6.53; N -0.75 -0.12 9.37; Ni -4.16 -2.19 -8.18; Al -2.68 3.90 -8.22; Ni 4.48 -2.11 -8.11; Ta -4.81 -2.15 7.96; N 2.09 0.67 9.37; Ta 4.49 3.10 7.97; Ni 4.65 1.95 -8.27; Al -2.67 -4.22 -8.32; Al 3.13 -4.12 -8.24; Al 3.18 3.93 -8.32; N 1.39 -2.17 9.39; Ta 2.35 5.13 7.94; N -0.03 2.70 9.36; Ta 1.63 -8.24 5.09; Al -5.51 -0.11 -8.18; Ta 2.34 -5.41 7.98; N -1.46 -2.97 9.38; N -2.90 1.90 9.39; N -1.47 7.55 6.52; N -3.59 -0.93 9.40; Ta -0.52 -6.22 7.96; Ni -1.14 5.90 -8.15; Ni -1.19 7.97 -6.20; Al 6.03 -0.09 -8.22; N -0.04 -7.84 6.53; Ni 1.64 5.87 -8.34; Ni 1.67 -8.17 -6.15; Ni 1.74 -6.13 -8.20; N 2.82 3.51 9.38; Ni -1.13 -6.16 -8.31; N 4.24 -1.35 9.41; Ni -1.26 -0.29 -10.41; Ni 1.54 0.05 -10.39; Al 0.09 2.03 -10.33; Ta -2.66 6.34 7.99; Al 0.22 -2.19 -10.32; N 0.65 -5.01 9.38; Ta 0.20 7.16 7.94; N 4.96 1.47 9.41; N -2.16 4.72 9.41; Al -2.70 1.69 -10.29; N 3.54 -4.20 9.38; Ta 0.91 -0.54 10.83; N 0.68 5.55 9.35; Ni -6.93 -2.11 -8.15; Al -2.88 -2.36 -10.25; Al 3.17 -1.79 -10.31; Al 3.27 1.74 -10.32; N -4.32 -3.77 9.36; Ta -1.23 1.52 10.82; Ni -4.16 -0.37 -10.18; Ta -1.88 -1.33 10.84; N -5.77 1.07 9.42; Ni 1.89 3.71 -10.36; Ta 1.60 2.30 10.83; N -2.20 -5.79 9.36; Ni 1.92 -3.99 -10.35; Ni -1.28 -4.12 -10.44; Ni -1.69 3.87 -10.49; Ta 0.20 -3.43 10.85; Al 0.22 7.92 -8.28; Ta 3.69 0.25 10.86; Ta 3.05 -2.63 10.81; N -6.47 -1.76 9.40; Al 0.28 -8.14 -8.24; Ta 1.63 -8.24 7.98; Ni 5.02 0.00 -10.47; Ta -4.09 0.73 10.90; Ta -0.45 4.33 10.84; Al 0.21 5.53 -10.34; Al 0.45 -5.91 -10.29; Al -2.66 5.95 -9.94; Ta -3.36 3.52 10.85; Al -5.69 -2.22 -10.20; Ta -2.67 -4.17 10.83; Ni 4.43 -3.98 -10.38; Ta -4.74 -2.15 10.84; Ni -4.26 -4.37 -10.44; Ni 4.70 4.07 -10.39; Al 6.06 2.09 -10.28; Ta 4.46 3.09 10.85; N -1.47 7.57 9.39; Ta 2.32 5.15 10.82; N -0.06 -7.84 9.41; Ta -1.95 9.18 7.97; Al -2.57 -6.21 -10.32; Ta 2.26 -5.40 10.85; Al 3.29 -6.15 -10.18; Ta -0.61 -6.22 10.83; Ta -2.65 6.35 10.90; Ta 0.22 7.21 10.78; Ni -1.07 7.65 -10.44; Ni 1.73 -7.95 -10.22; Ta 1.62 -8.29 10.90; Ta -1.94 9.16 10.86"}, "run_times": ["relaxations with the learned potential PET-MAD, which propose the guest's sites, 3 runs (128 to 296 atoms): 64 to 1,270 s each on 16 vCPUs (AMD EPYC).", "r²SCAN relaxation, 2 runs (128 atoms): 128 to 419 s each on 8 vCPUs (AMD EPYC, Intel Xeon).", "r²SCAN single point, with a search for lower electronic states, in the DFT code, 3 runs (128 to 296 atoms): 36 to 715 s each on one H200.", "r²SCAN single point, with a search for lower electronic states, in the DFT code (128 atoms): 430 s on 16 vCPUs (Intel Xeon 6975P-C).", "PBEsol stresses of the perfect crystal, for its lattice, in the DFT code (2 atoms): 5 s on 16 vCPUs (AMD EPYC).", "PBEsol single point, with a search for lower electronic states, in the DFT code (128 atoms): 160 s on 16 vCPUs (Intel Xeon).", "PBEsol single point, with a search for lower electronic states, in the DFT code, 3 runs (128 to 296 atoms): 19 to 63 s each on one H200.", "RPBE stresses of the perfect crystal, for its lattice, in the DFT code (2 atoms): 7 s on 16 vCPUs (AMD EPYC).", "RPBE single point, with a search for lower electronic states, in the DFT code (128 atoms): 246 s on 16 vCPUs (AMD EPYC 9755).", "RPBE single point, with a search for lower electronic states, in the DFT code, 4 runs (128 to 296 atoms): 23 to 248 s each on one H100.", "r²SCAN relaxation, 10 runs (296 atoms): 589 to 1,403 s each on 16 vCPUs (AMD EPYC, Intel Xeon, Intel Xeon 6975P-C).", "r²SCAN relaxation, 5 runs (296 atoms): 28 to 37 s each on one H100.", "r²SCAN single point, with a search for lower electronic states, in the DFT code, 9 runs (296 atoms): 103 to 170 s each on one H100.", "PBEsol single point, with a search for lower electronic states, in the DFT code, 3 runs (296 atoms): 48 to 98 s each on one H100.", "RPBE single point, with a search for lower electronic states, in the DFT code, 2 runs (296 atoms): 45 to 95 s each on one H200.", "r²SCAN relaxation (296 atoms): 26 s on one H200.", "r²SCAN relaxation, 3 runs (296 atoms): 628 to 694 s each on 32 vCPUs (AMD EPYC, Intel Xeon)."]}